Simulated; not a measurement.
{"formula": "Na3MoO4Cl", "space_group": "P4/nmm", "property": "the gap and the moments in a hybrid functional", "method": {"name": "a hybrid functional, starting from the crystal as relaxed in r²SCAN", "program": "dft", "settings": {"hybrid": "PBE0"}, "run_in": "PBE0", "as_run": ["The DFT code calculated the crystal as relaxed in r²SCAN, with no atom moved, in PBE0, which has 25% exact exchange at every range, with the rest of exchange and correlation from PBE."], "in_general": "Bands and any moments are made self-consistent in the hybrid from the ground state's magnetic order, with atoms held and without spin–orbit coupling. The less a crystal screens, the more exact exchange it needs. In our tests against 125 nonmagnetic solids' measured gaps, HSE06 was mostly nearer where PBE0 gave under 5 eV, which averaged 0.5 too wide. PBE0 was nearer above. Beyond 6.5 eV both fell short. The DFT code gives the levels and the moments, and our own scripts find the band edges among them."}, "notes": ["The DFT code calculated the crystal as relaxed in r²SCAN, with no atom moved, in PBE0, which has 25% exact exchange at every range, with the rest of exchange and correlation from PBE."], "values": {"band_gap_by_PBE0_in_eV": 6.66}, "structure": {"origin_choice": 2, "cell": {"a": 7.456, "c": 5.304}, "sites": [["Na", "2c", 0.25, 0.25, 0.3566], ["Na", "4d", 0, 0, 0], ["Mo", "2b", 0.75, 0.25, 0.5], ["O", "8i", 0.25, 0.5602, 0.299], ["Cl", "2c", 0.25, 0.25, 0.8415]], "relaxed_in": "r²SCAN", "starting_structure": "a measured one from the Crystallography Open Database"}, "notes_on_the_results": {"notes": ["Band gap (PBE0): 6.66 eV, indirect, from R to Γ. The least direct gap is 6.69 eV, at Γ. r²SCAN's own gap is 4.80 eV, from Z to Γ, and its least direct gap is 4.82 eV."]}, "run_times": {"this_calculation": ["PBE0 single point with band energies (18 atoms, 16 k-points, bands at 1 k-point): 27 s on 16 vCPUs (Intel Xeon)."]}}